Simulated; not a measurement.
{"formula": "CuP4N7", "space_group": "Pmn2_1", "property": "refractive index and optical absorption", "method": {"name": "r²SCAN by independent particles, moved to HSE06's gap, without excitons, local fields, phonons or spin–orbit coupling", "program": "dft", "known_error": "In our tests on 54 crystals with direct gaps over 1.2 eV, it missed the refractive index measured below the gap by 3% on average, while Abbe numbers were about a quarter too high, and absorption near the edge was often only half the measured."}, "notes": ["Coordinates of k are in the reciprocal axes of the conventional cell.", "The remaining notes are on the crystal's structure and ground state.", "The gap in r²SCAN is typically 20 to 30% too narrow, by our tests."], "values": {"refractive_index_at_long_wavelengths": 2.01, "electronic_permittivity": 4.05, "refractive_index_at_589_nm": 2.05, "refractive_index_at_589_nm_by_polarisation": {"along a": 2.1, "along b": 2.07, "along c": 1.98}, "birefringence_at_long_wavelengths": 0.11, "birefringence_at_589_nm": 0.125, "abbe_number": 35, "onset_of_direct_absorption_at_1_per_μm_eV": 4.57, "onset_above_band_gap_eV": 0.11, "onset_of_direct_absorption_at_10_per_μm_eV": 4.77, "direct_absorption_at_589_nm_per_μm": 0, "efficiency_of_an_ideal_solar_cell_0.5_μm_thick_by_direct_absorption_percent": 0.0}, "structure": {"cell": {"a": 12.076, "b": 4.962, "c": 4.647}, "sites": [["Cu", "2a", 0, 0.1624, 0], ["P", "4b", 0.1197, 0.6686, 0.0815], ["P", "4b", 0.2491, 0.8242, 0.553], ["N", "2a", 0, 0.7665, 0.9732], ["N", "4b", 0.1384, 0.7311, 0.4125], ["N", "4b", 0.1413, 0.3553, 1.0002], ["N", "4b", 0.2179, 0.8693, 0.9096]], "relaxed_in": "r²SCAN", "starting_structure": "a calculated one from the Alexandria database"}, "ground_state": {"method": "r²SCAN", "program": "dft", "energy_above_hull_meV_per_atom": 22, "magnetic_order": "none"}, "notes_on_the_results": {"notes": ["Every transition is moved up by 1.28 eV, which makes the least direct gap 4.47 eV, as in HSE06. That is also its band gap, to within 0.02 eV.", "The transition across r²SCAN's least direct gap, at a point near k = (0, 0.5, 0.3), is weak: its Kane energy 2|p|²/m is 0.01 eV, as a mean over polarisations (0.00 along a, 0.00 along b and 0.04 along c). The first transition at that point whose mean Kane energy is 1 eV or more lies 2.70 eV higher.", "Some polarisation reaches 1 per μm at 4.52 eV, and at 4.78 eV all of them do, a spread of 0.25 eV. By axis, it is first reached at 4.66 eV along a, 4.52 eV along b and 4.78 eV along c.", "Up to 11 eV, the mean ε₂, smoothed, has peaks of 2.0 at 5.5 eV, 4.5 at 8.8 eV and 4.9 at 10.1 eV.", "The onsets share the error of HSE06's gap. In our tests on crystals other than halides to which it gave 4 to 6 eV, HSE06 missed 14 measured band gaps by 0.4 eV on average, nearly always too narrow, and 28 edges of absorption by as much, either way."]}, "run_times": {"this_property": ["HSE06 single point with band energies (24 atoms, 18 k-points, bands at 8 k-points): 36 s on 16 vCPUs (AMD EPYC).", "r²SCAN single point with independent-particle optics, 2 runs (24 atoms, 60 k-points): 49 s (1 k-point for the optics, 36 empty bands) and 7.3 min (64 empty bands) on 4 vCPUs (AMD EPYC).", "Together these used 42 vCPU-minutes."]}}